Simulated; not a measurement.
{"material": "amorphous SiO₂/largely crystalline HfO₂ with an oxide layer of 75% Nb and 25% Sn", "family": "dipole layers between amorphous silica and largely crystalline hafnia", "design": {"dopant": "Nb", "codopant": "Sn", "share": 25}, "added_cations_1e14_per_cm2": {"Nb": 5.44, "Sn": 1.81}, "method": "Learned potentials made this structure. NEP89 quenched the two films, and PET-MAD relaxed them, and then, with every mass set to 25 u, melted the middle of the stack at 5000 K, held it at 3200 K for 4.5 ps, cooled it to 1400 K in 9 ps and then to 100 K, and relaxed it. r²SCAN at 500 eV (PAW, Γ point, dipole correction) then relaxed it for up to 12 steps, towards 0.12 eV/Å. Atoms tagged 0 stayed where the potentials put them, and those tagged 2 moved as one body. The undoped stacks' and crystalline oxides' values were calculated beforehand in the DFT code, with the same PAW files. A threshold shift is the vacuum step of a blank, which is the same stack with a layer of HfO₂, less this stack's.", "check_against_measurements": "This method missed its check: for six elements, differences between mean shifts were 0.32 V off, where 0.25 was allowed and predicting no change gives 0.44. That supports a large change's direction, and not its size. The other quantities are unchecked. No measured shift was compared for Nb. No measured shift was compared for Sn.", "limits": "There is no silicon channel, gate metal or fixed charge, and the layer was put at the interface by hand. The potentials have no explicit long-range electrostatics. PET-MAD's energies favour large dipoles more than r²SCAN's do, so it probably exaggerates differences between layers. The slab's free faces can set its gap. The melt's height is fixed by an assumed volume for each oxide, which the added thickness mostly repeats.", "note": "This is one small glass. Its step scatters from glass to glass by 0.6 to 1.2 V, depending on the layer, so only the mean of many is a prediction. A state's shares are as the DFT code divides it among the atoms, and another division would give other shares.", "zero_of_the_shifts": "The blank only adds HfO₂ to HfO₂, which should shift nothing, yet its vacuum step lies 0.26 ± 0.05 V from that of the stack with no layer, for an unknown cause. So the zero of these shifts is unsure by about that much, and those from the blank were mostly more negative than the measured ones. This layer's mean shift is negative from the blank and positive from the stack with no layer, so the calculation doesn't show which way it moves a threshold.", "threshold_shift_of_all_cells_V": {"mean": -0.261, "standard_error": 0.077, "cells": 123, "mean_from_the_stack_with_no_layer": 0.012}, "left_out_of_the_mean_because": "the gap was under 0.2 eV", "r2SCAN": {"vacuum_step_hafnia_less_silica_eV": -1.472, "slab_gap_eV": 0.024, "highest_filled_state_shares": {"Si": 0.05, "O": 0.95, "Hf": 0.0, "Nb": 0.0, "Sn": 0.0}, "lowest_empty_state_shares": {"Si": 0.0, "O": 0.95, "Hf": 0.05, "Nb": 0.0, "Sn": 0.0}, "threshold_shift_V": -0.306, "largest_force_left_eV_per_angstrom": 0.105, "dopants": {"Nb": {"effective_coordination_number": 4.34, "oxygen_bond_angstrom": 1.903, "share_of_its_oxygens_on_Si": 0.33, "share_of_its_oxygens_on_Hf": 0.46}, "Sn": {"effective_coordination_number": 4.4, "oxygen_bond_angstrom": 2.194, "share_of_its_oxygens_on_Si": 0.4, "share_of_its_oxygens_on_Hf": 0.6}}, "Si_O_Si_bridges": 43, "oxygens_on_one_Si": 11, "O_O_bonds": 0}, "structure_from_the_learned_potentials": {"cell_angstrom": [10.5, 10.5, 30.0], "elements": "Si O O Si O O O O O O O O O O Si O O O O Si O Si O Si O O O Si O O Si O Si Si O O O O O Si O O Si Si Si Si Si O O O O O O Si Si O O O Si Si Si Si O O O O O O Si Si O O O O O Hf O O Hf Hf O O O Hf Hf O Hf O Hf O O Hf O O O O O O O O O O Hf Hf O Hf O Hf Hf Hf O O Hf O O O O O O O O Hf O O O O O O Hf O O Hf O Hf Hf O Hf O Hf Hf Hf O O O O O O Nb O O O O O O Nb O Sn O Sn O O O O Nb O O Nb O Nb O Nb", "tags": "011000001100101101111111010100100110011011101011111001101100001100000110122221121212221222111222221221211121111121112211121121211222111122212122111111111111111111111111111", "positions_angstrom": [[5.218, 5.362, 8.109], [1.515, 6.449, 11.86], [7.78, 5.817, 9.636], [4.324, 3.213, 6.22], [1.137, 1.319, 6.036], [6.629, 0.207, 6.238], [0.399, 10.289, 8.19], [4.559, 6.758, 7.55], [1.913, 5.34, 9.447], [5.438, 1.443, 16.302], [2.836, 3.386, 5.578], [2.194, 7.564, 6.766], [1.008, 8.107, 9.966], [7.838, 1.337, 8.356], [1.462, 3.719, 9.286], [9.995, 5.985, 10.217], [4.456, 1.588, 6.349], [9.112, 9.212, 9.904], [6.551, 6.98, 11.52], [9.18, 10.269, 16.044], [5.228, 5.492, 9.697], [4.375, 9.89, 9.535], [3.424, 0.397, 10.39], [5.878, 2.842, 11.915], [0.028, 6.51, 5.617], [8.823, 1.142, 10.791], [10.154, 7.907, 7.771], [1.006, 6.402, 10.322], [5.563, 3.87, 5.344], [4.366, 4.037, 7.642], [3.018, 1.756, 11.258], [4.326, 9.26, 6.397], [7.028, 4.199, 6.046], [9.145, 4.848, 9.273], [0.491, 3.64, 16.507], [3.38, 8.829, 8.762], [7.637, 2.713, 6.254], [5.421, 9.141, 10.491], [5.402, 8.629, 13.048], [1.472, 2.885, 6.314], [3.703, 6.469, 13.197], [7.637, 9.458, 11.95], [6.304, 8.549, 11.723], [0.607, 7.782, 6.448], [2.112, 6.082, 13.342], [0.201, 0.11, 6.569], [8.948, 10.105, 11.255], [6.354, 4.383, 11.69], [10.206, 0.594, 16.999], [4.28, 2.52, 11.877], [3.513, 8.552, 14.731], [1.792, 2.91, 7.906], [9.182, 0.542, 6.257], [6.56, 5.619, 10.64], [7.831, 2.008, 9.828], [9.522, 5.233, 7.667], [6.433, 1.924, 10.682], [2.222, 2.84, 10.404], [10.381, 8.952, 9.003], [7.81, 1.194, 6.754], [5.103, 0.162, 6.79], [3.623, 8.076, 7.336], [8.094, 3.545, 9.574], [10.398, 3.683, 9.488], [5.194, 0.178, 8.398], [0.514, 9.245, 5.733], [6.644, 5.122, 7.341], [0.252, 3.848, 5.841], [9.777, 5.136, 6.08], [4.582, 7.611, 13.992], [1.813, 4.588, 13.867], [8.309, 4.967, 5.358], [9.436, 5.094, 18.599], [5.436, 8.488, 22.831], [5.437, 5.769, 22.647], [1.939, 7.024, 24.229], [1.938, 5.77, 22.647], [3.033, 5.45, 16.211], [9.012, 6.058, 20.492], [5.434, 1.768, 24.22], [5.454, 2.35, 18.801], [3.684, 0.475, 24.585], [7.339, 7.096, 20.762], [7.185, 9.606, 23.117], [0.186, 4.361, 23.135], [1.933, 3.243, 22.838], [3.787, 8.853, 19.15], [7.182, 2.915, 24.654], [8.933, 1.768, 24.223], [8.936, 3.246, 22.842], [8.175, 10.397, 18.818], [3.709, 3.467, 18.998], [4.881, 5.166, 18.655], [7.185, 8.17, 24.651], [1.929, 0.52, 22.634], [8.94, 5.774, 22.653], [8.932, 0.521, 22.634], [1.938, 8.49, 22.831], [8.921, 7.664, 18.898], [0.184, 2.915, 24.656], [5.434, 0.517, 22.633], [3.491, 2.04, 20.49], [3.686, 4.358, 23.127], [1.736, 0.636, 20.467], [0.168, 7.022, 20.769], [5.64, 5.81, 20.543], [3.687, 8.172, 24.65], [1.796, 5.934, 20.574], [1.634, 0.954, 17.081], [0.07, 3.357, 19.407], [7.367, 9.676, 21.086], [3.788, 4.785, 20.969], [5.437, 7.022, 24.23], [3.652, 9.978, 20.949], [5.568, 10.153, 18.961], [7.143, 1.735, 20.713], [7.182, 0.474, 24.59], [3.689, 5.727, 24.602], [2.991, 2.742, 17.18], [10.458, 1.943, 20.819], [1.314, 1.892, 18.841], [3.687, 9.606, 23.113], [7.212, 4.643, 20.965], [2.388, 10.254, 18.629], [7.187, 5.727, 24.607], [0.839, 6.993, 17.197], [8.937, 8.493, 22.839], [5.287, 7.685, 19.785], [8.815, 0.699, 20.56], [5.436, 3.242, 22.836], [0.194, 5.727, 24.61], [1.932, 1.768, 24.222], [7.649, 0.099, 16.305], [7.08, 1.363, 17.768], [7.1, 8.631, 19.404], [2.695, 7.473, 19.908], [0.188, 9.608, 23.115], [0.181, 0.473, 24.59], [8.939, 7.025, 24.235], [9.083, 3.919, 16.854], [7.186, 4.36, 23.132], [3.964, 3.244, 14.767], [3.684, 2.916, 24.651], [0.191, 8.171, 24.649], [6.34, 2.452, 13.429], [6.699, 7.116, 17.622], [9.333, 8.637, 16.2], [5.294, 6.222, 16.916], [0.186, 9.941, 20.956], [8.829, 2.575, 18.481], [0.04, 4.537, 21.039], [2.026, 1.044, 12.346], [1.841, 4.468, 19.149], [1.698, 9.53, 16.227], [5.749, 2.844, 15.238], [9.668, 0.159, 14.539], [1.826, 9.24, 11.962], [10.366, 10.06, 12.088], [5.285, 1.043, 20.514], [1.578, 1.699, 15.078], [10.068, 2.696, 13.274], [8.816, 5.742, 16.094], [3.804, 7.724, 17.292], [0.42, 1.264, 13.631], [5.813, 4.55, 16.234], [7.618, 2.766, 16.186], [9.493, 7.086, 17.206], [1.42, 7.104, 14.414], [2.258, 7.849, 16.045], [5.483, 6.92, 15.124], [2.34, 3.869, 15.638]]}, "structure_after_r2SCAN": {"cell_angstrom": [10.5, 10.5, 30.0], "elements": "Si O O Si O O O O O O O O O O Si O O O O Si O Si O Si O O O Si O O Si O Si Si O O O O O Si O O Si Si Si Si Si O O O O O O Si Si O O O Si Si Si Si O O O O O O Si Si O O O O O Hf O O Hf Hf O O O Hf Hf O Hf O Hf O O Hf O O O O O O O O O O Hf Hf O Hf O Hf Hf Hf O O Hf O O O O O O O O Hf O O O O O O Hf O O Hf O Hf Hf O Hf O Hf Hf Hf O O O O O O Nb O O O O O O Nb O Sn O Sn O O O O Nb O O Nb O Nb O Nb", "tags": "011000001100101101111111010100100110011011101011111001101100001100000110122221121212221222111222221221211121111121112211121121211222111122212122111111111111111111111111111", "positions_angstrom": [[5.218, 5.362, 8.109], [1.543, 6.504, 11.823], [7.822, 5.804, 9.696], [4.324, 3.213, 6.22], [1.137, 1.319, 6.036], [6.629, 0.207, 6.238], [0.399, 10.289, 8.19], [4.559, 6.758, 7.55], [1.946, 5.414, 9.388], [5.354, 1.732, 16.337], [2.836, 3.386, 5.578], [2.194, 7.564, 6.766], [1.03, 8.15, 9.942], [7.838, 1.337, 8.356], [1.532, 3.783, 9.262], [10.031, 6.046, 10.182], [4.456, 1.588, 6.349], [9.135, 9.23, 9.931], [6.57, 7.068, 11.509], [9.08, 10.54, 15.998], [5.266, 5.518, 9.698], [4.356, 9.908, 9.523], [3.414, 0.44, 10.378], [5.913, 2.908, 11.938], [0.028, 6.51, 5.617], [8.876, 1.194, 10.76], [10.154, 7.907, 7.771], [1.049, 6.473, 10.285], [5.563, 3.87, 5.344], [4.366, 4.037, 7.642], [3.061, 1.821, 11.235], [4.326, 9.26, 6.397], [7.028, 4.199, 6.046], [9.206, 4.877, 9.267], [0.403, 3.904, 16.541], [3.38, 8.829, 8.762], [7.637, 2.713, 6.254], [5.416, 9.193, 10.487], [5.419, 8.777, 13.031], [1.472, 2.885, 6.314], [3.684, 6.662, 13.226], [7.652, 9.544, 11.942], [6.318, 8.642, 11.71], [0.607, 7.782, 6.448], [2.092, 6.273, 13.332], [0.201, 0.11, 6.569], [8.98, 10.165, 11.255], [6.373, 4.455, 11.721], [10.094, 0.86, 16.973], [4.331, 2.537, 11.888], [3.47, 8.809, 14.688], [1.792, 2.91, 7.906], [9.182, 0.542, 6.257], [6.563, 5.683, 10.672], [7.865, 2.038, 9.804], [9.522, 5.233, 7.667], [6.5, 2.017, 10.706], [2.34, 2.947, 10.374], [10.381, 8.952, 9.003], [7.81, 1.194, 6.754], [5.103, 0.162, 6.79], [3.623, 8.076, 7.336], [8.172, 3.56, 9.476], [10.472, 3.754, 9.569], [5.194, 0.178, 8.398], [0.514, 9.245, 5.733], [6.644, 5.122, 7.341], [0.252, 3.848, 5.841], [9.777, 5.136, 6.08], [4.54, 7.839, 13.986], [1.767, 4.801, 13.902], [8.309, 4.967, 5.358], [9.344, 5.382, 18.58], [5.302, 8.793, 22.822], [5.303, 6.074, 22.637], [1.805, 7.329, 24.219], [1.804, 6.075, 22.637], [3.011, 5.718, 16.226], [8.873, 6.347, 20.467], [5.3, 2.073, 24.211], [5.369, 2.628, 18.852], [3.55, 0.78, 24.575], [7.216, 7.428, 20.811], [7.051, 9.911, 23.108], [0.052, 4.666, 23.125], [1.799, 3.548, 22.829], [3.665, 9.123, 19.08], [7.048, 3.22, 24.645], [8.799, 2.073, 24.213], [8.802, 3.552, 22.832], [8.07, 10.678, 18.826], [3.618, 3.761, 18.993], [4.761, 5.464, 18.677], [7.051, 8.475, 24.641], [1.795, 0.825, 22.624], [8.806, 6.079, 22.644], [8.798, 0.826, 22.624], [1.804, 8.795, 22.821], [8.816, 7.924, 18.916], [0.05, 3.22, 24.646], [5.3, 0.822, 22.623], [3.355, 2.336, 20.48], [3.552, 4.663, 23.118], [1.67, 0.941, 20.44], [0.064, 7.315, 20.807], [5.474, 6.16, 20.545], [3.553, 8.477, 24.64], [1.718, 6.204, 20.568], [1.509, 1.22, 17.053], [-0.022, 3.65, 19.369], [7.234, 9.99, 21.048], [3.654, 5.1, 20.958], [5.303, 7.327, 24.22], [3.535, 10.28, 20.913], [5.455, 10.428, 18.917], [7.006, 1.979, 20.767], [7.048, 0.779, 24.58], [3.555, 6.032, 24.592], [2.903, 2.994, 17.21], [10.364, 2.284, 20.853], [1.16, 2.14, 18.824], [3.553, 9.912, 23.104], [7.106, 4.986, 20.884], [2.28, 10.537, 18.62], [7.053, 6.032, 24.598], [0.764, 7.27, 17.166], [8.803, 8.798, 22.83], [5.155, 8.015, 19.835], [8.769, 0.98, 20.55], [5.302, 3.547, 22.826], [0.06, 6.032, 24.601], [1.798, 2.073, 24.212], [7.551, 0.363, 16.302], [6.995, 1.633, 17.742], [6.986, 8.9, 19.344], [2.554, 7.768, 19.887], [0.054, 9.913, 23.106], [0.047, 0.778, 24.581], [8.805, 7.33, 24.226], [8.989, 4.209, 16.842], [7.052, 4.666, 23.123], [3.916, 3.504, 14.8], [3.55, 3.221, 24.641], [0.057, 8.476, 24.64], [6.335, 2.579, 13.475], [6.56, 7.41, 17.685], [9.228, 8.909, 16.206], [5.188, 6.471, 16.913], [0.026, 10.265, 20.888], [8.725, 2.842, 18.498], [-0.085, 4.87, 21.006], [2.034, 1.159, 12.329], [1.746, 4.737, 19.144], [1.602, 9.801, 16.184], [5.702, 3.09, 15.236], [9.571, 0.45, 14.505], [1.844, 9.38, 11.963], [10.377, 10.148, 12.12], [5.134, 1.285, 20.496], [1.5, 1.976, 15.067], [10.11, 2.889, 13.101], [8.733, 6.029, 16.092], [3.702, 8.019, 17.268], [0.405, 1.467, 13.578], [5.756, 4.815, 16.261], [7.552, 3.032, 16.168], [9.428, 7.359, 17.203], [1.382, 7.33, 14.364], [2.184, 8.127, 15.983], [5.418, 7.183, 15.156], [2.289, 4.129, 15.66]]}, "run_times": ["melt and quench of 2 cells with the learned potential PET-MAD, 64 runs (171 atoms): 3,361 to 6,929 s each on 4 vCPUs (AMD EPYC, Intel Xeon).", "r²SCAN relaxation, 128 runs (171 atoms): 155 to 892 s each on 16 vCPUs (AMD EPYC, Intel Xeon).", "HSE06 single point, 4 runs (171 atoms): 633 to 824 s each on 16 vCPUs (AMD EPYC, Intel Xeon)."]}